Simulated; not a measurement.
{"formula": "RbNpSn2Br8", "space_group": "P2/m", "property": "magnetic ground state among collinear orders", "method": {"name": "r²SCAN+U (U = 1 eV on Np)", "program": "dft", "known_error": "Our tests don't give its error for the magnetic order of a compound of Np or Pu, and it can choose the wrong order, or give one to a crystal that really has none."}, "notes": ["The moments are spins alone, and a site's is that within a sphere whose radius is about 0.4 of its atom's shortest bond.", "The values with spin–orbit coupling rest on a further run, with no atom moved and the spins started along c. All the others leave it out. A small change in an actinide's spin doesn't show that the coupling matters little.", "The moments on neptunium are the spins alone, without the orbital moment, which opposes the spin and is usually as large or larger. The real moments on neptunium, and their order, may be quite different, or they may vanish.", "With spin–orbit coupling a gap in r²SCAN+U is usually too narrow, so it needn't be nearer the real one than the gap without."], "caution": "Some of these results are doubtful; see the notes after them.", "structure": {"cell": {"a": 6.952, "b": 9.177, "c": 7.174, "beta": 91.19}, "sites": [["Rb", "1a", 0, 0, 0], ["Np", "1b", 0, 0.5, 0], ["Sn", "2l", 0.5, 0.246, 0.5], ["Br", "2m", 0.2704, 0, 0.6174], ["Br", "2n", 0.2406, 0.5, 0.6686], ["Br", "4o", 0.2584, 0.2797, 0.1538]], "relaxed_in": "r²SCAN+U (U = 1 eV on Np)", "starting_structure": "a calculated one from the Alexandria database"}, "values": {"magnetic_order": "ferromagnetic", "kind_of_order_is_decided_in_this_method": false, "net_moment_μB_per_formula_unit": 4.0, "magnetisation_T": 0.1, "site_moments_μB": {"Np": 3.78}, "with_spin_orbit": {"sizes_of_spin_moments_μB": {"Np": 3.65}, "net_spin_moment_μB_per_formula_unit": 3.88}, "without_it_on_the_same_k_points": {"sizes_of_spin_moments_μB": {"Np": 3.78}, "net_spin_moment_μB_per_formula_unit": 4.0}, "list_of_orders": [{"order": "spins opposed in none of the Np–Np pairs at 6.95 Å, all at 7.17 Å and all at 9.18 Å", "energy_meV_per_magnetic_atom": -0.6}, {"order": "spins opposed in none of the Np–Np pairs at 6.95 Å, all at 7.17 Å and none at 9.18 Å", "energy_meV_per_magnetic_atom": -0.6}, {"order": "spins opposed in all of the Np–Np pairs at 6.95 Å, none at 7.17 Å and all at 9.18 Å", "energy_meV_per_magnetic_atom": -0.5}, {"order": "spins opposed in all of the Np–Np pairs at 6.95 Å, none at 7.17 Å and none at 9.18 Å", "energy_meV_per_magnetic_atom": -0.5}, {"order": "parallel spins", "energy_meV_per_magnetic_atom": 0}]}, "ground_state": {"method": "r²SCAN+U", "program": "dft", "energy_above_hull_meV_per_atom": 68}, "notes_on_the_results": {"notes": ["By their coarse meshes of k-points, the list's energies can be several meV off.", "The lowest orders that were compared lie within 1 meV per magnetic atom of each other, so in this method the crystal would order only below about 10 K, if at all, unless other pairs of spins couple more strongly.", "The magnetic order is undecided, since the lowest states are too close to rank with confidence. One of them has opposed spins and no net moment, and the values are for another.", "This is the lowest state found from eight collinear starts. The list's distances and energies, per Np, are from rougher runs with fewer k-points, on the structure relaxed from parallel spins. With the full k-points, and relaxed only where that promised a gain, the best other state lies 0.2 meV per Np higher. The gap depends on the order: in r²SCAN+U and on the same k-points, another state, with opposed spins and no net moment, has a gap that is 0.13 eV wider. The list leaves out further states, from 0.0 up.", "The electrons with a U may settle in several states, and this is the lowest that a search found in this cell."]}}